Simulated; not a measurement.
{"property": "how strain changes a point defect's energies", "host": "L1₂ Al3Sc", "formula": "Al3Sc", "defect": "Ru on a site of Al", "symbol": "Ru_Al", "method": "Plane-wave PAW DFT, in a supercell of 108 sites with 6×6×6 k-points, Methfessel–Paxton smearing of 0.2 eV and the defect's own symmetry, at 0 K and without vibrations, dispersion or spin–orbit coupling. It started on that site and was rattled and relaxed, and no other site was searched. PBEsol relaxed the atoms to 0.005 eV/Å without strain, and to 0.01 at each strain of the series. r²SCAN and RPBE each moved the atoms again, without strain. Each method has its own lattice and elastic constants, and its cutoff's middle is 390 eV in PBEsol, 450 eV in r²SCAN and 390 eV in RPBE. Each relaxed cell was searched for lower electronic states of that symmetry. A strained one starts from the unstrained structure and magnetic order, so another form may come lower under strain. Dipoles come from the stress less the perfect supercell's, averaged over the defect's own symmetry.", "known_error": "On about 4×4×4 k-points the main method (PBEsol, or RPBE in Fe, Co and Ni) missed 63 measured volumes of solutes and vacancies in elemental metals by just over 25% of their mean size on average, with every clear sign right, which narrowly fails a mark that was set beforehand. It was worst in iron and for both vacancies that were checked, whose contractions came out about twice the measured ones. No compound was checked. The series' departures from straight lines depend on the k-mesh, and are unsure.", "definitions": "Strain and stress are positive in tension. The conventional cell's a lies along x and its b in the plane of x and y, and tensors are listed as xx, yy, zz, yz, xz and xy. The elastic dipole is minus the formation energy's slope in the strain, with the atoms' chemical potentials fixed. The relaxation volume is that energy's slope in the pressure, where 1 Å³ is 6.24 meV/GPa. It's the crystal's change of volume at a fixed number of sites. An atom's listed neighbours are only its nearest, and may leave out bonds that are over about a tenth longer. Under biaxial strain the crystal is a film on the named plane with a free face, and under uniaxial stress a bar along the named direction with free sides, both by linear elasticity. Slopes are for the printed orientation under each equivalent plane or direction. The series takes at each sign the one that lowers the energy most, as if the defect could turn.", "notes": [], "host_crystal": {"space_group": "Pm-3m", "a_b_c_Å": {"PBEsol": [4.071, 4.071, 4.071], "r²SCAN": [4.086, 4.086, 4.086], "RPBE": [4.138, 4.138, 4.138]}, "volume_per_atom_Å3": {"PBEsol": 16.87, "r²SCAN": 17.06, "RPBE": 17.71}, "bulk_modulus_GPa": {"PBEsol": 92, "r²SCAN": 94, "RPBE": 83}, "elastic_constants_in_PBEsol_GPa": {"C11": 192, "C12": 42, "C44": 78}}, "structure_in_PBEsol": {"point_group_within_0.04_Å": "4/mmm", "in_words": "One Ru has 8 Al at 2.74 Å and 4 Sc at 2.92 Å, and lies on a site of Al, which in the perfect crystal has 12 neighbours at a mean 2.88 Å.", "nearest_atoms_Å": ["Ru 0.00 0.00 0.00", "Al 1.94 -1.94 0.00", "Al 1.94 0.00 -1.94", "Al 1.94 0.00 1.94", "Al -1.94 -1.94 0.00", "Al -1.94 0.00 -1.94", "Al 1.94 1.94 0.00", "Al -1.94 0.00 1.94", "Al -1.94 1.94 0.00", "Sc 0.00 -2.07 -2.07", "Sc 0.00 -2.07 2.07", "Sc 0.00 2.07 -2.07", "Sc 0.00 2.07 2.07"]}, "Bader_charges_and_volumes_in_PBEsol": "Ru -2.30 e and 25.9 Å³; the perfect host's Al -0.36 e and 18.4 Å³; the perfect host's Sc +1.09 e and 12.2 Å³", "elastic_dipole_eV": {"PBEsol": [-2.2, -1.4, -1.4, 0.0, 0.0, 0.0], "r²SCAN": [-1.8, -1.4, -1.4, 0.0, 0.0, 0.0], "RPBE": [-2.0, -1.2, -1.2, 0.0, 0.0, 0.0]}, "relaxation_volume_Å3": {"PBEsol": -2.9, "r²SCAN": -2.6, "RPBE": -2.8}, "slopes_of_the_formation_energy": {"meV_per_%_of_biaxial_strain": {"(0 0 1), (0 1 0)": {"PBEsol": 30, "r²SCAN": 26, "RPBE": 26}, "(1 0 0)": {"PBEsol": 17, "r²SCAN": 21, "RPBE": 16}}, "meV_per_%_of_strain_under_uniaxial_stress": {"[1 0 0]": {"PBEsol": 17, "r²SCAN": 13, "RPBE": 15}, "[0 1 0], [0 0 1]": {"PBEsol": 7, "r²SCAN": 9, "RPBE": 6}}}, "agreement_of_the_methods": "Each of the defect's volumes and slopes has 3 methods. Of the 5 that aren't close to zero, they agree on every sign, and their range is a median 24% of the largest size.", "series_in_PBEsol": {"hydrostatic_pressure": {"volume_change_%": [-1.5, 0.0, 1.5], "pressure_GPa": [1.42, 0.0, -1.33], "defect": {"change_in_formation_energy_meV": [-24, 0, 25], "mean_distance_from_Ru_to_its_8_nearest_Al_Å": [2.735, 2.743, 2.752]}}, "biaxial_strain_on_(0 0 1)_unless_another_is_named": {"strain_%": [-2.0, -1.0, 0.0, 1.0, 2.0], "stress_GPa": [-4.75, -2.26, 0.0, 2.05, 3.88], "volume_change_per_unit_strain": 1.56, "defect": {"plane": ["(0 0 1)", "(0 0 1)", null, "(1 0 0)", "(1 0 0)"], "change_in_formation_energy_meV": [-69, -32, 0, 13, 19], "mean_distance_from_Ru_to_its_8_nearest_Al_Å": [2.714, 2.728, 2.743, 2.739, 2.735]}}, "uniaxial_stress_along_[1 0 0]_unless_another_is_named": {"strain_%": [-1.0, 0.0, 1.0], "stress_GPa": [-1.79, 0.0, 1.74], "volume_change_per_unit_strain": 0.64, "defect": {"direction": ["[1 0 0]", null, "[0 1 0]"], "change_in_formation_energy_meV": [-20, 0, 5], "mean_distance_from_Ru_to_its_8_nearest_Al_Å": [2.73, 2.743, 2.741]}}}, "run_times": ["PBEsol relaxation, in the DFT code (108 atoms): 27 s on 32 vCPUs (AMD EPYC).", "PBEsol relaxation and search for lower states of the perfect supercell, in the DFT code (108 atoms): 32 s on 32 vCPUs (AMD EPYC).", "PBEsol relaxation and search for lower states, in the DFT code (108 atoms): 234 s on 32 vCPUs (Intel Xeon).", "PBEsol relaxations and searches for lower states under strain of the perfect supercell, in the DFT code, 5 runs (108 atoms): 64 to 221 s each on 32 vCPUs (AMD EPYC).", "PBEsol relaxations and searches for lower states under strain, in the DFT code, 3 runs (108 atoms): 369 to 736 s each on 32 vCPUs (AMD EPYC).", "r²SCAN relaxation and search for lower states of the perfect supercell, in the DFT code (108 atoms): 53 s on 32 vCPUs (AMD EPYC).", "r²SCAN relaxation and search for lower states, in the DFT code (108 atoms): 409 s on 32 vCPUs (AMD EPYC).", "RPBE relaxation and search for lower states of the perfect supercell, in the DFT code (108 atoms): 46 s on 32 vCPUs (AMD EPYC).", "RPBE relaxation and search for lower states, in the DFT code (108 atoms): 199 s on 32 vCPUs (AMD EPYC)."]}